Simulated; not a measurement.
{"material": "amorphous Ba₁₀Te₉₀ oxide", "nominal_atomic_percent": {"Ba": 3.45, "O": 65.52, "Te": 31.03}, "how_its_cells_were_made": "The learned potential PET-MAD-S 1.6 cooled 6 melts of about 100 atoms (starting temperature 2700 to 3200 K) at 60 to 70 K/ps, with its pressure corrected to DFT's, to 45% of their starting temperature, and then to 300 K in a few ps. VASP, in r²SCAN+rVV10 without spin, then relaxed each glass's atoms and volume at 0 K. Springs kept the hot anions from pairing. So fast a quench leaves more disorder than a real glass has, and the composition may really crystallise or unmix.", "cell": "Number 1 of 6. One cell's values scatter about the glass's.", "atoms_in_the_cell": {"Ba": 3, "O": 65, "Te": 31}, "structure": {"method": "A learned potential's quench, last relaxed in r²SCAN+rVV10 by our DFT code.", "cubic_cell_side_angstrom": 11.808, "positions_angstrom": {"Ba": [[8.28, 9.27, 5.41], [1.89, 10.35, 9.38], [4.14, 11.5, 6.15]], "O": [[5.74, 8.23, 9.41], [11.14, 11.3, 1.77], [7.45, 9.79, 7.98], [8.4, 3.67, 4.77], [1.71, 7.11, 5.96], [10.24, 5.35, 4.86], [10.18, 3.45, 7.03], [8.67, 0.27, 0.01], [1.86, 5.45, 10.64], [10.81, 6.06, 10.61], [8.61, 11.16, 3.06], [5.46, 7.81, 6.42], [5.54, 4.96, 6.29], [9.28, 7.54, 3.73], [5.27, 2.22, 6.06], [11.34, 8.83, 9.53], [7.62, 6.5, 5.47], [0.69, 6.42, 8.46], [10.27, 5.82, 2.19], [9.81, 0.89, 5.67], [8.31, 2.58, 9.95], [9.45, 10.74, 9.62], [2.14, 6.0, 3.26], [9.0, 4.37, 0.48], [8.11, 5.76, 9.82], [1.06, 3.22, 9.03], [10.75, 10.18, 4.32], [2.98, 7.86, 8.94], [5.76, 3.69, 2.09], [3.41, 9.19, 5.07], [7.62, 4.45, 7.69], [2.4, 1.13, 10.93], [3.13, 3.77, 7.03], [2.01, 0.22, 2.62], [2.77, 1.12, 8.03], [0.72, 6.99, 1.18], [10.43, 2.34, 0.13], [5.92, 8.63, 3.78], [2.85, 8.48, 2.34], [3.71, 3.75, 4.05], [5.01, 1.92, 0.25], [4.44, 1.47, 3.43], [5.67, 9.2, 1.02], [3.63, 3.39, 10.23], [4.94, 6.53, 2.03], [9.82, 6.2, 7.74], [10.16, 8.46, 1.2], [6.75, 6.85, 11.78], [10.45, 3.16, 2.73], [2.2, 1.26, 5.14], [7.08, 1.67, 3.32], [3.11, 3.87, 1.0], [5.06, 5.84, 8.59], [8.66, 8.4, 10.36], [6.45, 11.21, 4.79], [4.41, 11.16, 11.25], [1.6, 9.97, 6.89], [0.06, 0.76, 7.82], [4.86, 10.81, 8.52], [3.33, 8.67, 11.52], [11.52, 11.6, 11.03], [10.14, 10.5, 7.2], [11.2, 8.08, 6.35], [1.13, 4.16, 5.0], [1.7, 10.51, 0.46]], "Te": [[8.51, 2.33, 11.76], [6.6, 6.29, 7.31], [11.58, 6.27, 6.8], [1.48, 2.26, 7.38], [4.28, 7.08, 9.92], [2.66, 5.13, 4.97], [3.65, 9.93, 1.05], [0.86, 0.34, 0.84], [10.21, 3.35, 5.1], [4.57, 7.76, 4.74], [10.79, 4.12, 1.18], [6.29, 10.07, 9.42], [10.01, 0.56, 7.53], [6.72, 11.66, 3.04], [9.25, 4.52, 8.66], [4.95, 3.48, 7.43], [9.63, 9.05, 8.66], [0.56, 7.02, 10.27], [9.91, 10.68, 11.53], [5.65, 2.99, 3.93], [2.59, 6.76, 1.56], [1.22, 8.9, 5.47], [1.82, 3.53, 10.79], [6.41, 7.64, 1.76], [4.87, 3.87, 0.42], [11.0, 7.58, 2.55], [10.4, 11.8, 3.6], [4.22, 1.08, 10.47], [8.54, 5.73, 3.98], [2.46, 1.92, 3.45], [8.69, 6.73, 11.33]]}}, "density": {"method": "The volume that VASP's r²SCAN+rVV10 gave after the learned potential's quench.", "known_error": "It was 4% from the measured density (root mean square) in 45 oxide glasses and dense films.", "g_per_cm3": 5.45}, "thermal_conductivity": {"method": "Calculated by the harmonic theory of Allen and Feldman, in r²SCAN+rVV10 without spin, by our plane-wave PAW DFT code. That relaxed the cell's atoms again at its volume, to 0.003 eV/Å, and found its force constants by perturbation theory, at 500 eV and Γ. They were interpolated to 4×4×4 wavevectors, with the long-ranged forces of the Born charges. A mode's diffusivity sums its couplings to the others by the heat flux, and we gave that sum's delta function a Gaussian's standard deviation of 0.86 meV, which is four spacings of the lower half of the modes. The modes have Bose–Einstein statistics, and the structure is frozen at every temperature. Anharmonicity, the long free paths of sound waves, any electrons' heat and a film's interfaces are left out.", "known_error": "It usually reads low, and it failed its check on films. For about 55 bulk oxide glasses at room temperature, it gave a median 0.8 of the measured value, and 0.65 to 1.1 for eight in ten. About a quarter of those were measured as diffusivities, which we multiplied by our own heat capacities. For 19 oxide and nitride films the median was 0.8 too, but that range was 0.5 to 1.6, and it predicted the changes between one laboratory's films no better than assuming none. In–Zn and In–Ga–Zn oxides read 0.45 to 0.75, and no oxide of Hf or Zr could be checked. Other temperatures are nearly unchecked, and the cold values can be much lower still, as Si₃N₄'s was at 100 K.", "cautions": ["Some of these results are doubtful; see the notes after them."], "at_300_k_w_per_m_k": 0.5, "along_x_y_and_z_at_300_k_w_per_m_k": [0.475, 0.501, 0.526], "by_temperature_w_per_m_k": {"100 K": 0.298, "150 K": 0.378, "200 K": 0.433, "250 K": 0.472, "300 K": 0.5, "400 K": 0.536, "500 K": 0.556, "600 K": 0.568}, "notes_on_the_results": {"cautions": ["In this cell, some interpolated modes away from Γ are imaginary, and are left out."]}}, "dielectric_response": {"method": "Perturbation theory in r²SCAN+rVV10 by our DFT code, on a shifted 2×2×2 mesh, with the ions' part from the harmonic modes at Γ. One soft mode can dominate that part in a cell.", "known_error": "These weren't themselves checked against measurements. In 356 oxide cells both constants were a median 2% above those of a method in VASP, whose static constant erred by about 25% against measured oxides. That one was 1.6 to 1.8 times too high for five of nine films with much La or Zr, and only 0.4 to 0.6 of the four highest measured constants, those of Nb₂O₅, SrTa₂O₆, LaLuO₃ and a bismuth borate.", "electronic_dielectric_constant": 4.43, "static_dielectric_constant": 28.6, "mean_born_charges_e": {"Ba": 2.96, "O": -2.19, "Te": 4.31}}, "run_times": ["r²SCAN+rVV10 relaxation, perturbation theory with a field and Allen–Feldman sums in our DFT code (99 atoms): 861 s on 16 vCPUs (AMD EPYC)."]}